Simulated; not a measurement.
{"formula": "CaVF5", "space_group": "C2/c", "property": "infrared spectrum", "method": {"name": "r²SCAN+U (U = 1 eV on V), from the harmonic vibrations at Γ and the Born charges, with those charges from Berry phases, and with the electronic permittivity in HSE06", "program": "dft", "known_error": "In our tests of r²SCAN on 200 measured infrared and Raman lines of 41 crystals, half of the frequencies were within 1.6% and nine in ten within 7%, soft ones worst, but no intensity was compared with a measurement; none of those tests was on a magnet."}, "notes": ["In our tests HSE06's electronic permittivity was 5% below the measured one in MnO, and 7 to 25% below PBEsol+U's in four oxides.", "By symmetry, the optical modes are 8Ag + 10Bg, seen in Raman spectra alone; and 10Au + 11Bu, seen in infrared spectra alone.", "Only a few kinds of bond are examined in naming a mode's motion, so it may also stretch others.", "The lines are at their harmonic, transverse frequencies. Stability away from Γ wasn't calculated. Intensities are areas, averaged over directions and for a mole of the formula as it's written. A relative one has the largest as 100, and is null where symmetry forbids the line. Brackets give the direction of the field that is absorbed. Only the main shares of the kinetic energy are given.", "The remaining notes are on the crystal's structure and ground state.", "In our tests on five chlorides and bromides, the gap in r²SCAN with a U was up to 1.5 eV too narrow. We have tested no fluoride, whose gap may be several eV too narrow.", "r²SCAN+U can choose the wrong magnetic order, or give one to a crystal that really has none."], "values": {"infrared_active_lines": 21, "strongest_line_cm-1": 545, "its_intensity_km_per_mol": 772, "total_intensity_km_per_mol": 2471, "highest_polar_longitudinal_frequency_cm-1": 706, "lines": [{"frequency_cm-1": 47, "symmetry": "Bg", "relative_intensity": null, "raman_active": true, "kinetic_energy": "F 100%"}, {"frequency_cm-1": 48, "symmetry": "Bg", "relative_intensity": null, "raman_active": true, "kinetic_energy": "F 100%"}, {"frequency_cm-1": 72, "symmetry": "Ag", "relative_intensity": null, "raman_active": true, "kinetic_energy": "F 100%"}, {"frequency_cm-1": 107, "symmetry": "Bu (⊥ b)", "relative_intensity": 0, "raman_active": false, "kinetic_energy": "F 85%"}, {"frequency_cm-1": 124, "symmetry": "Au (∥ b)", "relative_intensity": 6, "raman_active": false, "kinetic_energy": "F 88%"}, {"frequency_cm-1": 142, "symmetry": "Ag", "relative_intensity": null, "raman_active": true, "kinetic_energy": "F 99%"}, {"frequency_cm-1": 144, "symmetry": "Bu (⊥ b)", "relative_intensity": 8, "raman_active": false, "kinetic_energy": "F 50%, Ca 45%"}, {"frequency_cm-1": 164, "symmetry": "Au (∥ b)", "relative_intensity": 12, "raman_active": false, "kinetic_energy": "F 81%"}, {"frequency_cm-1": 176, "symmetry": "Au (∥ b)", "relative_intensity": 0, "raman_active": false, "kinetic_energy": "F 83%, V 16%"}, {"frequency_cm-1": 186, "symmetry": "Bu (⊥ b)", "relative_intensity": 2, "raman_active": false, "kinetic_energy": "F 94%"}, {"frequency_cm-1": 195, "symmetry": "Ag", "relative_intensity": null, "raman_active": true, "kinetic_energy": "Ca 85%"}, {"frequency_cm-1": 200, "symmetry": "Ag", "relative_intensity": null, "raman_active": true, "kinetic_energy": "F 99%"}, {"frequency_cm-1": 216, "symmetry": "Bg", "relative_intensity": null, "raman_active": true, "kinetic_energy": "F 79%, Ca 21%"}, {"frequency_cm-1": 220, "symmetry": "Bu (⊥ b)", "relative_intensity": 1, "raman_active": false, "kinetic_energy": "F 52%, V 37%"}, {"frequency_cm-1": 223, "symmetry": "Bu (⊥ b)", "relative_intensity": 6, "raman_active": false, "kinetic_energy": "F 72%, Ca 18%"}, {"frequency_cm-1": 226, "symmetry": "Bg", "relative_intensity": null, "raman_active": true, "kinetic_energy": "F 86%"}, {"frequency_cm-1": 237, "symmetry": "Bu (⊥ b)", "relative_intensity": 20, "raman_active": false, "kinetic_energy": "F 63%, Ca 33%"}, {"frequency_cm-1": 241, "symmetry": "Au (∥ b)", "relative_intensity": 3, "raman_active": false, "kinetic_energy": "F 86%"}, {"frequency_cm-1": 242, "symmetry": "Bg", "relative_intensity": null, "raman_active": true, "kinetic_energy": "Ca 80%, F 20%"}, {"frequency_cm-1": 245, "symmetry": "Ag", "relative_intensity": null, "raman_active": true, "kinetic_energy": "F 96%"}, {"frequency_cm-1": 263, "symmetry": "Au (∥ b)", "relative_intensity": 0, "raman_active": false, "kinetic_energy": "F 56%, V 43%"}, {"frequency_cm-1": 266, "symmetry": "Bg", "relative_intensity": null, "raman_active": true, "kinetic_energy": "F 94%"}, {"frequency_cm-1": 269, "symmetry": "Bg", "relative_intensity": null, "raman_active": true, "kinetic_energy": "Ca 73%, F 27%"}, {"frequency_cm-1": 279, "symmetry": "Au (∥ b)", "relative_intensity": 17, "raman_active": false, "kinetic_energy": "F 48%, Ca 46%"}, {"frequency_cm-1": 306, "symmetry": "Au (∥ b)", "relative_intensity": 0, "raman_active": false, "kinetic_energy": "F 54%, V 41%"}, {"frequency_cm-1": 311, "symmetry": "Bu (⊥ b)", "relative_intensity": 22, "raman_active": false, "kinetic_energy": "F 57%, V 38%"}, {"frequency_cm-1": 313, "symmetry": "Ag", "relative_intensity": null, "raman_active": true, "kinetic_energy": "F 91%"}, {"frequency_cm-1": 333, "symmetry": "Bu (⊥ b)", "relative_intensity": 6, "raman_active": false, "kinetic_energy": "Ca 44%, V 31%, F 25%"}, {"frequency_cm-1": 438, "symmetry": "Au (∥ b)", "relative_intensity": 0, "raman_active": false, "kinetic_energy": "V 67%, F 30%", "motion": "stretches V–F"}, {"frequency_cm-1": 461, "symmetry": "Bg", "relative_intensity": null, "raman_active": true, "kinetic_energy": "F 99%", "motion": "stretches V–F"}, {"frequency_cm-1": 462, "symmetry": "Ag", "relative_intensity": null, "raman_active": true, "kinetic_energy": "F 100%", "motion": "stretches V–F"}, {"frequency_cm-1": 474, "symmetry": "Bu (⊥ b)", "relative_intensity": 14, "raman_active": false, "kinetic_energy": "F 60%, V 39%", "motion": "stretches V–F"}, {"frequency_cm-1": 482, "symmetry": "Au (∥ b)", "relative_intensity": 64, "raman_active": false, "kinetic_energy": "F 56%, V 44%", "motion": "stretches V–F"}, {"frequency_cm-1": 500, "symmetry": "Bg", "relative_intensity": null, "raman_active": true, "kinetic_energy": "F 98%", "motion": "stretches V–F"}, {"frequency_cm-1": 516, "symmetry": "Bu (⊥ b)", "relative_intensity": 33, "raman_active": false, "kinetic_energy": "F 76%, V 24%", "motion": "stretches V–F"}, {"frequency_cm-1": 545, "symmetry": "Bu (⊥ b)", "relative_intensity": 100, "raman_active": false, "kinetic_energy": "F 63%, V 37%", "motion": "stretches V–F"}, {"frequency_cm-1": 583, "symmetry": "Au (∥ b)", "relative_intensity": 3, "raman_active": false, "kinetic_energy": "F 66%, V 34%", "motion": "stretches V–F"}, {"frequency_cm-1": 585, "symmetry": "Ag", "relative_intensity": null, "raman_active": true, "kinetic_energy": "F 100%", "motion": "stretches V–F"}, {"frequency_cm-1": 604, "symmetry": "Bg", "relative_intensity": null, "raman_active": true, "kinetic_energy": "F 97%", "motion": "stretches V–F"}]}, "structure": {"cell": {"a": 9.045, "b": 6.463, "c": 7.686, "beta": 115.29}, "sites": [["Ca", "4e", 0, 0.4536, 0.25], ["V", "4a", 0, 0, 0], ["F", "4e", 0, 0.0875, 0.25], ["F", "8f", 0.0119, 0.2956, 0.9686], ["F", "8f", 0.2304, 0.02, 0.6193]], "relaxed_in": "r²SCAN+U (U = 1 eV on V)", "starting_structure": "a calculated one from the Materials Project"}, "ground_state": {"method": "r²SCAN+U", "program": "dft", "energy_above_hull_meV_per_atom": 0, "magnetic_order": "antiferromagnetic"}, "notes_on_the_results": {"notes": ["The Born charges, as means over directions and each element's atoms, are 2.52 for Ca, 3.31 for V and −1.17 for F. A line's dipole needn't follow from the mean Born charges, since their principal values run from −2.26 to −0.49 for F."]}, "run_times": {"this_property": ["r²SCAN+U finite-difference Γ-point phonons with their ground state (14 atoms, 75 k-points, spin-polarised): 7.2 min on 16 vCPUs (AMD EPYC).", "r²SCAN+U single point with Berry-phase polarisation, 22 runs (14 atoms, 144 k-points, spin-polarised): 15 to 34 s each on 16 vCPUs, summing to 9.9 min.", "HSE06 single point (14 atoms, 30 k-points, spin-polarised): 9.5 min on 16 vCPUs (Intel Xeon).", "HSE06 DFPT permittivity and Born charges with their ground state (14 atoms, 30 k-points, further k-points of its own for the field's response, spin-polarised): 4.1 min on 32 vCPUs (Intel Xeon).", "Together these used 9.3 vCPU-hours."]}}